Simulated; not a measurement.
{"series": "cyclo[CCH2CH2CHCHCH2CH2CH]*, on the clean faces of conductors", "what_changes": "the face", "about": "These values are gathered from the members' own records, and the series may have further members that aren't given here. A pair of members is compared in the methods that have both. The methods disagree on it if two put it in opposite orders, each by more than any stated margin, and it's otherwise too close to tell if one is within that margin. Signs are counted likewise. A percentage is null where the mean size is within the margin. Agreement between methods doesn't show that they're right.", "quantities": [{"quantity": "the energy of 8 CH4(g) → cyclo[CCH2CH2CHCHCH2CH2CH]* + 10.5 H2(g), in eV", "methods_and_checks": ["Plane-wave PAW DFT. rev-vdW-DF2 made the structures and vibrations, from starts that learned potentials proposed, and r²SCAN+rVV10, optB88-vdW and RPBE are single points on those structures. optB88-vdW is close kin to rev-vdW-DF2, so their agreement shows little, and RPBE has no dispersion, so it binds large fragments too weakly. A star marks what is adsorbed. Each fragment is alone in its cell on a clean face, where a film that grows is crowded and rough. Energies are electronic, with no zero-point energy unless they say so. Against 9 binding energies of H, O and small molecules on Ru, Rh and Ir, derived from measurements, the mean absolute error was 0.33 eV (29% of the mean size) in rev-vdW-DF2, 0.49 (43%) in r²SCAN+rVV10, 0.33 (29%) in optB88-vdW and 0.29 (25%) in RPBE. In rev-vdW-DF2, all of them were too strong. RPBE's error is mostly that of NH₃ and two alkanes, which it binds too weakly or not at all. In rev-vdW-DF2, 7 differences between them of over 0.2 eV (0.61 on average) were 25% off, and 100% had the right sign. So rev-vdW-DF2 missed our pass mark (0.2 eV and 25%, with differences under 50% off and 85% right in sign). Trends between faces are barely tested. No measured case had a halogen, a precursor or a large ligand, or was on Mo or a compound."], "members": [{"member": "Ir(100)", "note": "In DFT 1 of its 5 starts didn't stay whole, and the lowest of those became cyclo[CCCH2CH2CHCHCH2CH2]* + H*, so this minimum may be a high and short-lived one, whose energy is no guide to how strongly the face binds it.", "rev-vdW-DF2": 5.74, "r²SCAN+rVV10": 6.27, "optB88-vdW": 5.9, "RPBE": 8.93}, {"member": "Ir(111)", "rev-vdW-DF2": 6.19, "r²SCAN+rVV10": 6.83, "optB88-vdW": 6.29, "RPBE": 9.37}, {"member": "Ir(211)", "rev-vdW-DF2": 5.27, "r²SCAN+rVV10": 5.76, "optB88-vdW": 5.41, "RPBE": 8.14}, {"member": "IrSi(011)", "rev-vdW-DF2": 7.12, "r²SCAN+rVV10": 7.7, "optB88-vdW": 7.27, "RPBE": 9.98}, {"member": "Rh(100)", "rev-vdW-DF2": 5.98, "r²SCAN+rVV10": 6.51, "optB88-vdW": 6.09, "RPBE": 9.19}, {"member": "Rh(211)", "rev-vdW-DF2": 5.8, "r²SCAN+rVV10": 6.42, "optB88-vdW": 5.9, "RPBE": 8.79}, {"member": "Ru(0001)", "rev-vdW-DF2": 6.01, "r²SCAN+rVV10": 6.61, "optB88-vdW": 6.27, "RPBE": 9.32}, {"member": "θ-CuAl₂(001)", "rev-vdW-DF2": 7.16, "r²SCAN+rVV10": 8.16, "optB88-vdW": 6.99, "RPBE": 9.5}, {"member": "θ-CuAl₂(101)", "rev-vdW-DF2": 7.67, "r²SCAN+rVV10": 8.54, "optB88-vdW": 7.54, "RPBE": 9.75}], "agreement": {"margin": 0.05, "all methods but RPBE": {"on_each_member's_sign": {"agree": 9, "disagree": 0}, "on_each_pair's_order": {"agree": 32, "disagree": 1, "too_close_to_tell": 3}}, "all methods": {"on_each_member's_sign": {"agree": 9, "disagree": 0}, "on_each_pair's_order": {"agree": 31, "disagree": 3, "too_close_to_tell": 2}}, "r²SCAN+rVV10 against rev-vdW-DF2": {"on_each_member's_sign": {"agree": 9, "disagree": 0}, "on_each_pair's_order": {"agree": 34, "disagree": 0, "too_close_to_tell": 2}, "mean_difference": 0.651, "mean_absolute_difference_as_percent_of_the_mean_size": 10.3, "mean_absolute_difference_in_changes_between_members_as_percent_of_their_mean_size": 19.9}, "optB88-vdW against rev-vdW-DF2": {"on_each_member's_sign": {"agree": 9, "disagree": 0}, "on_each_pair's_order": {"agree": 32, "disagree": 0, "too_close_to_tell": 4}, "mean_difference": 0.08, "mean_absolute_difference_as_percent_of_the_mean_size": 2.3, "mean_absolute_difference_in_changes_between_members_as_percent_of_their_mean_size": 16.3}, "RPBE against rev-vdW-DF2": {"on_each_member's_sign": {"agree": 9, "disagree": 0}, "on_each_pair's_order": {"agree": 31, "disagree": 2, "too_close_to_tell": 3}, "mean_difference": 2.89, "mean_absolute_difference_as_percent_of_the_mean_size": 45.7, "mean_absolute_difference_in_changes_between_members_as_percent_of_their_mean_size": 50.9}}}]}